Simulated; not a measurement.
{"formula": "Pb2NiWO6", "space_group": "Fm-3m", "property": "band gap and magnetic moments under pressure", "method": {"name": "r²SCAN+U (U = 2.4 eV on Ni and 3 eV on W), from cells of slightly less and more volume with the shape and atoms relaxed, at 0 K", "program": "dft", "known_error": "In our tests of r²SCAN on nine mostly stiff crystals without moments, the gap's dE/d ln V was on average 1.0 eV from the measured one and its dE/dP 7 meV per GPa, though a soft crystal's error per GPa can be many times that, and those tests say nothing of a magnet's slopes."}, "notes": ["The slopes leave out spin–orbit coupling, which can change them.", "The remaining notes are on the crystal's structure and ground state.", "In our tests on oxides of divalent Mn or Ni, the gap in r²SCAN with a U was mostly too narrow, by up to 1.8 eV.", "With spin–orbit coupling a gap in r²SCAN+U is usually too narrow, so it needn't be nearer the real one than the gap without.", "r²SCAN+U can choose the wrong magnetic order, or give one to a crystal that really has none."], "caution": "Some of these results are doubtful; see the notes after them.", "values": {"gap_slope_with_pressure_meV_per_GPa": -6.4, "gap_slope_with_log_volume_eV": 1.02, "least_direct_gap_slope_with_log_volume_eV": null, "log_moment_slope_with_log_volume": -0.02, "hydrostatic_bulk_modulus_GPa": 159}, "structure": {"cell": {"a": 7.954}, "sites": [["Pb", "8c", 0.25, 0.25, 0.25], ["Ni", "4a", 0, 0, 0], ["W", "4b", 0.5, 0.5, 0.5], ["O", "24e", 0.2587, 0, 0]], "relaxed_in": "r²SCAN+U (U = 2.4 eV on Ni and 3 eV on W)", "starting_structure": "a calculated one from the Materials Cloud three-dimensional crystals database, as copied in the data set Massive Atomic Diversity"}, "ground_state": {"method": "r²SCAN+U", "program": "dft", "energy_above_hull_meV_per_atom": 39, "band_gap_eV": 3.17, "band_gap_with_spin_orbit_eV": 2.9, "magnetic_order": "antiferromagnetic"}, "notes_on_the_results": {"notes": ["With 2% less and more volume (steps of 0.02 in ln V), and the shape and atoms relaxed, in the same magnetic order, the pressure changes by +3.33 and −3.03 GPa, which is a bulk modulus of 159 GPa.", "The r²SCAN+U gap changes by −21 meV when squeezed and by +19 meV when stretched, so dE/d ln V is 1.02 eV and dE/dP is −6.4 meV per GPa.", "The least direct gap changes by −30 meV when squeezed and by −12 meV when stretched. Those make no single slope. The squeezed side alone gives a dE/d ln V of 1.48 eV and the stretched side −0.58, and neither counts as a result.", "The integral of the spin density's size, which is 0.20 μB per atom, changes by +0.04% when squeezed and by −0.04% when stretched, so d ln m/d ln V is −0.02.", "A small strain leads to a lower energy, so the structure may be unstable, and these results are for it with its symmetry kept."]}, "run_times": {"this_property": ["r²SCAN+U relaxation in a fixed cell, 5 runs (20 atoms, 196 k-points, spin-polarised): from 20 s (2 steps) to 38 s (4 steps) on 16 vCPUs (AMD EPYC), summing to 2.2 min.", "r²SCAN+U single point with band energies, 3 runs (20 atoms, 196 k-points, bands at 27 k-points, spin-polarised): 15 to 20 s each on 16 vCPUs (AMD EPYC), summing to 50 s.", "Together these used 49 vCPU-minutes."]}}